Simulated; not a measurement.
{"formula": "Cs4TlPu3O12", "space_group": "I4/mmm", "property": "relaxed structure and formation energy", "method": {"name": "r²SCAN+U (U = 1 eV on Pu)", "program": "dft", "known_error": "On 18 oxides and halides of Np and Pu in our tests, each left out of the fit of its elements' energies, it missed measured formation enthalpies by 0.04 eV per atom on average, but, partly against estimated enthalpies, it put some halides 0.05 to 0.27 too low."}, "notes": ["A learned potential took the relaxation's first steps, and DFT finished it. No distortion of lower symmetry was looked for, except any that an order of spins or orbitals brings, so the crystal may be unstable against one.", "The values with spin–orbit coupling rest on a further run, with no atom moved and the spins started along c. All the others leave it out.", "The hull is built from a list of measured and predicted phases of these elements, in the same method. Most of those were relaxed by a learned potential and then loosely by DFT, which in a few left the potential's cell as it was.", "The energies of the metals with a U, and of O₂, F₂ and Cl₂, each have a shift that is fitted to measured formation enthalpies.", "The density takes Pu's mass number as 244.", "A label such as Pu1 counts that element's sites, in the structure's order.", "The formation energy is relative to bcc Cs, hcp Tl, Pu's fitted energy and O₂'s fitted energy.", "Our list of phases has no other structure of this formula, so none was compared.", "The moments on plutonium are the spins alone, without the orbital moment, which opposes the spin and is usually as large or larger. The real moments on plutonium, and their order, may be quite different, or they may vanish.", "Plutonium has no stable isotope, so this crystal is radioactive.", "The formation energy isn't corrected for spin–orbit coupling.", "In our tests on NpO₂ and PuO₂, the gap in r²SCAN+U was 0.9 to 1.4 eV too narrow (against the measured gaps in McCleskey et al., J. Appl. Phys. 113, 013515, 2013).", "With spin–orbit coupling a gap in r²SCAN+U is usually too narrow, so it needn't be nearer the real one than the gap without.", "r²SCAN+U can choose the wrong magnetic order, or give one to a crystal that really has none.", "With a U, an order of the f orbitals can distort a crystal far more than it really does."], "caution": "Some of these results are doubtful; see the notes after them.", "structure": {"cell": {"a": 9.021, "c": 8.944}, "sites": [["Cs", "8f", 0.25, 0.25, 0.25], ["Tl", "2a", 0, 0, 0], ["Pu", "2b", 0, 0, 0.5], ["Pu", "4c", 0, 0.5, 0], ["O", "4d", 0, 0.5, 0.25], ["O", "4e", 0, 0, 0.2963], ["O", "8i", 0.2955, 0, 0], ["O", "8j", 0.2274, 0.5, 0]], "relaxed_in": "r²SCAN+U (U = 1 eV on Pu)", "before_relaxation": {"source": "a calculated one from the Alexandria database", "space_group": "Im-3m", "cell": {"a": 9.035}, "sites": [["Cs", "8c", 0.25, 0.25, 0.25], ["Tl", "2a", 0, 0, 0], ["Pu", "6b", 0, 0.5, 0.5], ["O", "12d", 0.25, 0, 0.5], ["O", "12e", 0.2945, 0, 0]]}}, "values": {"formation_energy_eV_per_atom": -2.306, "energy_above_hull_meV_per_atom": 58, "band_gap_eV": 1.35, "gap_is_direct": false, "least_direct_gap_eV": 1.44, "density_g_per_cm3": 7.58, "volume_Å3_per_atom": 18.2, "magnetic_order": "ferrimagnetic", "kind_of_order_is_decided_in_this_method": false, "net_moment_μB_per_formula_unit": 3.0, "band_gap_with_spin_orbit_eV": 0.89, "dimensions_of_bonding": 3, "is_polar": false, "nearest_neighbours_Å": {"Pu–O": 1.82, "Tl–O": 2.65, "Cs–O": 3.18}, "neighbours": {"Cs": "12 O at 3.18 to 3.22 Å [CsO₁₂ cuboctahedron]", "Tl": "6 O (2 at 2.65 and 4 at 2.67 Å) [TlO₆ octahedron]", "Pu1": "6 O (2 at 1.82 and 4 at 2.46 Å, the nearest two 180° apart) [PuO₆ octahedron, uneven bonds]", "Pu2": "6 O (2 at 1.84, 2 at 2.05 and 2 at 2.24 Å) [PuO₆ octahedron, uneven bonds]", "O1": "2 Pu at 2.24 Å (180° apart) and 4 Cs at 3.19 Å", "O2 and O3": "1 Pu at 1.82 to 1.84 Å, 1 Tl at 2.65 to 2.67 Å and 4 Cs at 3.20 to 3.22 Å", "O4": "2 Pu at 2.05 and 2.46 Å (180° apart) and 4 Cs at 3.18 Å"}, "shortest_distances_of_other_pairs_Å": {"Cs–Tl": 3.9, "Cs–Pu": 3.9}, "lowest_mixture_of_other_formulas": [{"formula": "Cs2PuO4", "space_group": "I4/mmm", "share_of_atoms": 0.525, "formation_energy_eV_per_atom": -2.437, "structure_is_from": "the Materials Project"}, {"formula": "Cs2Pu2O7", "space_group": "C2/m", "share_of_atoms": 0.275, "formation_energy_eV_per_atom": -2.561, "structure_is_by_analogy": true}, {"formula": "Tl2O3", "space_group": "Ia-3", "share_of_atoms": 0.125, "formation_energy_eV_per_atom": -0.872, "structure_is_from": "the Materials Project"}, {"formula": "PuO2", "space_group": "Fm-3m", "share_of_atoms": 0.075, "formation_energy_eV_per_atom": -3.613, "structure_is_from": "the Materials Project"}], "energy_above_that_mixture_meV_per_atom": 58}, "notes_on_the_results": {"notes": ["The crystal's relaxation began in space group Im-3m with 20 atoms in the primitive cell, and didn't keep that symmetry.", "Through its 6 O, Tl shares corners with 6 Pu. Through its 6 O, each Pu shares corners with 2 Tl and 4 Pu (Pu–O–Pu 180°). That count leaves out Cs.", "The magnetic order is undecided, since most of the net moment is that of Pu spins, alone or in chains or layers, on which the other spins' couplings largely cancel, and no order was obtained that differs only in that these alternate.", "Occupations of the f shells' natural orbitals, out of 1 for each spin, with U = 1 eV on Pu: Pu2, majority 0.99, 0.62, 0.49, 0.38, 0.26, 0.25, 0.20 and minority 0.53, 0.32, 0.25, 0.22, 0.21, 0.19, 0.00; Pu1, majority 0.99 × 2, 0.98, 0.63, 0.26, 0.25, 0.06 and minority 0.46, 0.17 × 2, 0.05, 0.04, 0.02, 0.00. These 5f orbitals are found without spin–orbit coupling, which would mix them, so the real states are combinations of them.", "The electrons with a U may settle in several states, and this is the lowest that a search found in this cell. The orbitals with a U have less symmetry than the starting structure, and the atoms were free to follow.", "The band gap is indirect, from the zone-boundary point k = (0.5, 0, 0.5) to the zone-boundary point k = (0.5, 0.5, 0). Both edges of the gap belong to the majority spin. The least direct gap within one spin lies at a point near k = (0.67, 0, 0). Here k is in the reciprocal axes of the conventional cell."]}, "run_times": {"relaxation_and_ground_state": ["The learned potential PET-OMat, first guess at the structure, which DFT may not use (20 atoms): 10 s on 4 vCPUs (Intel Xeon).", "r²SCAN+U single point, 21 runs (20 atoms): from 21 s (80 k-points, light settings) to 2.3 min (3×3×3 k-mesh, spin-polarised) on 4 vCPUs (Intel Xeon), summing to 27 min.", "r²SCAN+U single point, 17 runs (spin-polarised): from 13 s (40 atoms, 16 k-points, light settings) to 7.1 min (40 atoms, 54 k-points, light settings) on 16 vCPUs, summing to 28 min.", "r²SCAN+U search for the lowest filling of the orbitals, 4 runs (20 atoms, spin-polarised, light settings): from 2.6 min (8 k-points) to 11 min (2×2×2 k-mesh) on 4 vCPUs (Intel Xeon), summing to 25 min.", "r²SCAN+U relaxation, 12 runs: from 16 s (20 atoms, 5×5×5 k-mesh, 4 steps) to 17 min (20 atoms, 5×5×5 k-mesh, spin-polarised, 16 steps) on 16 vCPUs, summing to 54 min.", "r²SCAN+U relaxation, 3 runs (spin-polarised): from 31 min (20 atoms, 5×5×5 k-mesh, 11 steps) to 39 min (40 atoms, 54 k-points, 5 steps) on 32 vCPUs (Intel Xeon), summing to 1.7 h.", "r²SCAN+U relaxation, with its SCF unconverged, 3 runs (spin-polarised): from 2.5 min (40 atoms, 54 k-points) to 21 min (40 atoms, 32 k-points, 4 steps) on 16 vCPUs, summing to 37 min.", "r²SCAN+U single point with band energies, 4 runs (20 atoms, spin-polarised): from 13 s (24 k-points, bands at 17 k-points) to 2.2 min (96 k-points, bands at 77 k-points) on 16 vCPUs, summing to 4.8 min.", "r²SCAN+U+SOC single point with band energies, 2 runs (20 atoms, 24 k-points): 6.2 min (bands at 17 k-points) and 51 min (with a search for the band edges over many further k-points) on 16 vCPUs (Intel Xeon).", "Together these used 106 vCPU-hours."]}}